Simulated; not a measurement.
{"formula": "MoPt2Si3", "space_group": "Pmc2_1", "property": "Seebeck coefficient against doping and temperature", "of": {"carriers": "holes"}, "method": {"name": "Boltzmann equation at a constant relaxation time, on r²SCAN's bands with spin–orbit coupling", "program": "The DFT code and BoltzTraP2 26.3.1", "known_error": "In our tests on six undoped semimetals at 300 K, it had the wrong sign in four, and missed the measured coefficients by 9 to 177 μV/K. In later tests with the DFT code on ScAs and WSi₂, whose bands overlap by over 1 eV, it had the right signs, and missed their small coefficients by up to 7 μV/K. Our only test on a doped crystal whose bands overlap by over 0.1 eV in r²SCAN was Cu₃SbSe₄, which is really a semiconductor, and there it missed measured coefficients by up to 340 μV/K."}, "notes": ["Each mass is that of one parabolic band with as many holes and the same conductivity or Seebeck coefficient. Those are of the holes alone, and count the undoped crystal's own among them.", "The values without an axis are for grains of all orientations side by side.", "While one sign of carrier conducts, the coefficient depends on how the relaxation time changes with energy, and not on its length. The second set of values has scattering in proportion to the density of states, which in doped crystals missed measurements by more, nearly always falling short, and sometimes had the wrong sign. Among undoped semimetals it had the measured sign in CoSi, NbP, NbAs, TaAs and ScAs, but on r²SCAN's bands not in Fe₂VAl.", "Doping only moves the Fermi level in the static crystal's bands, which is crude at 10²¹ per cm³. Phonon drag and polarons are left out, and whether the crystal can be so doped or so heated isn't calculated."], "caution": "Some of these results are doubtful; see the notes after them.", "values": {"seebeck_coefficient_microvolt_per_K": null}, "structure": {"cell": {"a": 3.486, "b": 9.205, "c": 5.501}, "sites": [["Mo", "2a", 0, 0.1051, 0], ["Pt", "2a", 0, 0.2148, 0.4988], ["Pt", "2b", 0.5, 0.4705, 0.5], ["Si", "2a", 0, 0.3729, 0.1553], ["Si", "2b", 0.5, 0.0649, 0.3277], ["Si", "2b", 0.5, 0.2783, 0.816]], "relaxed_in": "r²SCAN", "starting_structure": "a measured one from the Crystallography Open Database"}, "ground_state": {"method": "r²SCAN", "program": "dft", "energy_above_hull_meV_per_atom": 0, "magnetic_order": "none"}, "notes_on_the_results": {"notes": ["The interpolation misses further points by about 15 meV, which is more than our check allows. So the figures are only a guide, and aren't counted as this crystal's values.", "The undoped crystal's own electrons and holes change the coefficient by 10 μV/K or more up to 10²¹ per cm³ at 300 K, up to 10²¹ at 600 K and up to 10²¹ at 900 K, and the second set's often at heavier doping and lower temperature too. Those values hang on the overlap, and on giving electrons and holes the same relaxation time.", "The bands have an overlap of 2.00 eV, against an overlap of 2.01 eV without spin–orbit coupling. A narrow gap or an overlap can change much with the method, and these results with it.", "Within 0.3 eV of their top, the valence bands have maxima at a point near k = (0.19, 0.5, 0.28) (4 valleys, with one spin), at a point near k = (0.06, 0, 0.32) (4 valleys, with one spin), at a point near k = (0.06, 0, 0.32) (4 valleys, with one spin, 0.02 eV lower) and at a point near k = (0.19, 0.5, 0.28) (4 valleys, with one spin, 0.09 eV lower). Here k is in the reciprocal axes of the conventional cell. Valleys with a barrier of under 15 meV between them count as one. Where the coupling parts the spins, a valley that is named for a point may lie beside it.", "BoltzTraP2 interpolated the bands from 806 k-points that symmetry leaves distinct, and misses further points in and around the overlap by about 15 meV.", "If the real crystal has a gap, even HSE06 may leave it too narrow or closed, since the structure was relaxed without one, which can move the bonds that set it.", "The undoped values hang on the overlap, and the coefficient above all on the assumption that electrons and holes have the same relaxation time.", "The highest power factor is sought among the dopings of 10¹⁷ to 10²¹ per cm³ that give the coefficient the carriers' own sign, and leave the Fermi level within 0.5 eV of the overlap. At 300, 600 and 900 K it is still rising at one of those limits. At 300, 600 and 900 K its coefficient is under 100 μV/K in size, so the carriers' own conduction of heat would leave a poor thermoelectric."]}, "run_times": {"this_property": ["r²SCAN+SOC single point with band energies, 4 runs (12 atoms, 288 k-points): from 47 s (bands at 48 k-points) to 2.3 min (bands at 268 k-points) on 16 vCPUs (AMD EPYC), summing to 6.4 min.", "BoltzTraP2, band interpolation and Boltzmann transport (12 atoms, 28 bands, 806 irreducible k-points): 32 s on 4 vCPUs (Intel Xeon).", "BoltzTraP2, band interpolation and search for valleys (12 atoms, 28 bands, 806 irreducible k-points): 22 s on 4 vCPUs (Intel Xeon).", "Together these used 1.8 vCPU-hours."]}}